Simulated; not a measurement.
{"step": "SiH2I2* → SiH2I* + I*", "covered_by": "I*, 8 in the cell, or 5.9 a nm²", "face": "Mo₃Si(110)", "about": "Part of a network of reactions for the thermal atomic layer deposition of Mo3Si on itself. The slab was cut from the crystal at rev-vdW-DF2's lattice (a = 4.891 Å), and is 6.7 Å thick, with its lowest 44% of atoms held and Si outermost. In rev-vdW-DF2 it had the lowest surface energy of 15 endings of 5 low-index faces that aren't polar, each in its smallest cell, at chemical potentials midway between those of the film's equilibria with its two neighbouring solids. In rev-vdW-DF2's tests of this slab with Cl, CO and an adatom, a finer k-mesh than the energies' moved an energy of adsorption by up to 0.008 eV (0.5%), a wider cell (where the site was the same) by 0.005 eV (0.3%), and more held layers by 0.05 eV (3.1%), where the percentages are of those energies' mean size.", "method": "Plane-wave PAW DFT in our DFT code. rev-vdW-DF2 made the structures and vibrations, from starts that learned potentials proposed, and r²SCAN+rVV10, optB88-vdW and RPBE are single points on those structures. optB88-vdW is close kin to rev-vdW-DF2, so their agreement shows little. RPBE has no dispersion, so it binds large fragments too weakly, to the slab and to each other. A star marks what is adsorbed. Energies are electronic, with no zero-point energy unless they say so. PET-MAD ran with D3 dispersion. The slab is Mo48Si24, with its lowest 32 atoms held, in a cell of 1.35 nm² by 25 Å, with a dipole correction. Its k-mesh is 2×2 shifted for structures and 3×3 shifted for energies, which are extrapolated from a Gaussian smearing of 0.2 eV. Each energy had a search for lower electronic states. rev-vdW-DF2's also tested for a magnet, and the other methods have spin only where it found one. In a bond or a structure the slab's atoms are marked (s) and the layer's (l), and z is from the slab's highest atom under the layer alone. Atoms count as bonded within 1.22 times the sum of their covalent radii plus 0.1 Å, and hollows of different stacking aren't told apart. Wavenumbers are with the slab held still, so by the reduced mass the stretch of a bond to one of its atoms is too low, by up to about half where that atom is much the lighter. The layer is held still too, so the stretch of a heavy atom's bond to one of its light atoms can be several times too low. The layer's copies are spectators, and whatever the equation names is added to them. Every structure has that same count, which stay whole on the slab but are arranged anew, and its energy is taken against the layer alone, as its own search arranged it, which needn't be the lowest way. What is added can squeeze the spectators into the rest of a small cell, which can cost more than on a wide face at this coverage. Only a metal atom that is added, bare or in a complex, may bond to spectators, and not if one of its ligands is their like. Any other bond to one counts as another species, and so as another step. Whether such a layer would form, or last at a process's temperature, isn't tested here. Each reactant and product is at its lowest found, in a cell of its own with the whole layer. But SiH2I2* was sought by landing the free molecule, so a lower form may lie behind a barrier. A path may pass through such a form, and the values still count from the given one.", "the_layer_alone_in_rev-vdW-DF2": {"copies_by_their_bonds": {"I to 1 Mo and 1 Si": 8}}, "search": "The learned potential PET-MAD began 18 scans and 40 guesses with the bonds half made, tried tops in 112 further arrangements of the spectators, and refined the lowest. DFT tried 1 of its lowest paths, and a lower one may exist. Moves between sites, of the spectators too, are taken to be faster than the step.", "known_errors": ["Against 15 barriers of small molecules on Ru, Rh, Ir and NiAl, derived from measurements (three are those of functionals that match molecular beams, one of them RPBE), the mean absolute error was 0.41 eV (46% of the mean size) in rev-vdW-DF2, 0.50 (55%) in r²SCAN+rVV10, 0.35 (39%) in optB88-vdW and 0.16 (18%) in RPBE. On average rev-vdW-DF2 put the 7 from the gas 0.56 eV (77%) too low, the 5 splittings on the surface 0.29 eV (31%) too low and the 3 recombinations 0.28 eV (22%) too high. In rev-vdW-DF2, 29 differences between them of over 0.2 eV (0.87 on average) were 58% off, and 86% had the right sign. So rev-vdW-DF2 missed our pass mark (0.2 eV and 25%, with differences under 50% off and 85% right in sign). RPBE met it. Trends between faces are barely tested. No measured case had a halogen, a precursor or a large ligand, or was on Mo or a silicide.", "That check is of clean faces. Among spectators only two values were checked, water's binding among O on Ru and CO's barrier to burning among O on Rh (with 0.44 of a layer, against the measured 0.5), and the mean absolute error was 0.18 eV (20% of the mean size) in rev-vdW-DF2, 0.33 (37%) in r²SCAN+rVV10, 0.18 (21%) in optB88-vdW and 0.27 (30%) in RPBE. These are too few for a pass.", "A lower arrangement may exist. A fragment that is no step's reactant has seldom had such a start.", "Of 161 random states and tops on covered faces, a search twice as long from another seed found one lower by over 0.1 eV for 29 (18%), by 1.12 eV at most, and only a higher one for 25. It found one for 1 of the 2 that had none.", "In 14 random cases with no spin in the narrower cells, VASP's r²SCAN+rVV10 gave the saddles' heights over their two ends within 0.008 eV of this program's on average (1.0% of their mean size), and 0.04 eV at worst."], "outcome": "On the lowest proposed path DFT couldn't converge this step's saddle, so the barrier is only an estimate, which may be too high or too low. The top is no stationary point: DFT relaxed it with its reacting coordinates held where PET-MAD's path was highest, and with springs on any other bond within the adsorbate that was about to part. ", "top_above_the_reactants_eV": {"clean": {"rev-vdW-DF2": 0.15, "r²SCAN+rVV10": 0.14, "optB88-vdW": 0.16, "RPBE": 0.19}}, "top_above_the_free_molecule_eV": {"clean": {"rev-vdW-DF2": -1.72, "r²SCAN+rVV10": -1.83, "optB88-vdW": -1.58, "RPBE": -0.72}}, "top_above_the_products_eV": {"clean": {"rev-vdW-DF2": 0.39, "r²SCAN+rVV10": 0.22, "optB88-vdW": 0.53, "RPBE": 0.25}}, "reaction_energy_eV": {"covered": {"rev-vdW-DF2": 1.17, "r²SCAN+rVV10": 1.37, "optB88-vdW": 1.37, "RPBE": 2.38, "range": "1.21 eV, 77% of their mean size (0.20 eV without RPBE)", "signs": "agree"}, "clean": {"rev-vdW-DF2": -0.24, "r²SCAN+rVV10": -0.08, "optB88-vdW": -0.37, "RPBE": -0.06}}, "in_rev-vdW-DF2": {"apart": {"SiH2I2*": "it lies clear of the slab", "I*": "I to 1 Mo and 1 Si", "SiH2I*": "Si to 1 Mo and 1 Si; H to 1 Mo"}, "at_the_top": {"bonds_to_the_slab_Å": {"Si2–Si(s)": [2.8], "I5–Mo(s)": [2.85]}, "own_bonds_Å": {"I1–Si2": 2.55, "Si2–H3": 1.49, "Si2–H4": 1.5, "Si2–I5": 2.82}, "bader_charge_e": -0.2, "bader_charges_e": {"I1": -0.46, "Si2": 1.74, "H3": -0.62, "H4": -0.61, "I5": -0.25}, "work_function_eV": {"the_layer_alone": 4.83, "with_it": 5.18}, "wavenumbers_cm-1": "40i 31 34 48 73 112 132 154 255 369 661 685 830 2036 2144", "to_the_nearest_spectators_Å": ["H3–I(l) 2.63", "H4–I(l) 2.71", "Si2–I(l) 3.46"]}}, "notes": ["SiH2I2* is bound differently on the clean face (Si to 2 Mo and 2 Si; H to 1 Mo (×2)), so the two faces' values are of unlike states.", "The two faces' tops are bound in unlike ways, so their difference includes a change of path.", "In RPBE the reactant lies above the free molecule at this structure, so barriers and rates from that state mean little there."], "doubts": ["The barrier to getting through the layer from the gas has no estimate here, and may be what limits this step.", "Some of these results are doubtful; see the notes after them."], "notes_on_the_results": {"doubts": ["In rev-vdW-DF2 2 of 5 starts of SiH2I2* on the clean face didn't stay as they were. The lowest of those became SiHI2* + H*, 0.04 eV below the given state, which may be short-lived.", "On PET-MAD 36 of 112 starts of SiH2I2* on the clean face broke up, so it may split as it lands. Its state is only the lowest that stayed whole.", "In rev-vdW-DF2 2 of 5 starts of SiH2I* on the clean face didn't stay as they were. The lowest of those became SiH2* + I*, 0.51 eV below the given state, which may be short-lived."]}, "run_times": ["a search for a fragment's layers with the learned potential PET-MAD (84 atoms): 1,198 s on 16 vCPUs (AMD EPYC).", "anneals by molecular dynamics, and relaxations with a learned potential, and not DFT (80 atoms): 90 s on one shared H100.", "relaxations with a learned potential, and not DFT (80 atoms): 1 s on one shared H100.", "rev-vdW-DF2 relaxation of a slab in our DFT code, 3 runs (80 atoms): 91 to 98 s each on 16 vCPUs (AMD EPYC).", "rev-vdW-DF2 single point on a slab in our DFT code, with a search for lower electronic states, 4 runs (80 to 85 atoms): 34 to 615 s each on 16 vCPUs (AMD EPYC, Intel Xeon).", "a search for a fragment's poses with the learned potential PET-MAD (77 atoms): 943 s on 16 vCPUs (AMD EPYC).", "a search for a step's saddles with the learned potential PET-MAD, 2 runs (77 to 85 atoms): 883 to 1,648 s each on 16 vCPUs (AMD EPYC).", "a search for a fragment's poses among spectators with the learned potential PET-MAD (85 atoms): 570 s on 16 vCPUs (Intel Xeon).", "rev-vdW-DF2 search for a saddle and its ends in our DFT code, with the learned potential PET-MAD choosing the steps (85 atoms): 2,750 s on 16 vCPUs (AMD EPYC).", "r²SCAN+rVV10 single point on a slab in our DFT code, with a search for lower electronic states, 2 runs (80 to 85 atoms): 178 to 211 s each on 16 vCPUs (AMD EPYC).", "optB88-vdW single point on a slab in our DFT code, with a search for lower electronic states, 2 runs (80 to 85 atoms): 66 to 68 s each on 16 vCPUs (AMD EPYC).", "RPBE single point on a slab in our DFT code, with a search for lower electronic states, 2 runs (80 to 85 atoms): 44 to 60 s each on 16 vCPUs (AMD EPYC).", "rev-vdW-DF2 force constants of an adsorbate by finite differences in our DFT code (85 atoms): 1,756 s on 16 vCPUs (Intel Xeon)."]}